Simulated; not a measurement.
{"formula": "Cu3Mn(PO4)4", "space_group": "Pm", "property": "Bader charges", "method": {"name": "r²SCAN+U (U = 3 eV on Cu and 1.7 eV on Mn), with Bader's analysis of the density", "program": "our DFT code", "known_error": "In our tests on over 100 crystals, our DFT code's and VASP's mean charges of an element differed by 0.01 e in the median, and by about 0.3 e at most, in perchlorates, where our DFT code's match a calculation with all the electrons."}, "notes": ["Sites are numbered by element in the order of the structure's list, and are given only where an element's atoms differ by 0.05 e or more.", "A Bader charge is not an oxidation state: in a salt it's usually smaller, and in an alloy it also counts how the atoms share the space.", "Our own script averages the atoms' charges, and gives any maximum of the density on a bond between two like atoms of a non-metal or metalloid to those atoms.", "The remaining notes are on the crystal's structure and ground state.", "In our tests on ten oxides and oxychlorides of divalent Cu, the gap in r²SCAN with a U missed measured ones by 0.4 eV on average, and was from 1.0 too narrow to 0.4 too wide.", "r²SCAN+U can choose the wrong magnetic order, or give one to a crystal that really has none.", "Where Cu is beyond divalent, the gap and the moments can be false: r²SCAN with a U gave both to LaCuO₃, whose films are paramagnetic metals (Wang et al., arXiv:2504.07369, 2025)."], "caution": "The crystal's structure or ground state is in some doubt; see the notes after the results.", "structure": {"cell": {"a": 5.023, "b": 5.945, "c": 9.865, "beta": 91.92}, "sites": [["Cu", "1a", 0, 0, 0], ["Cu", "1a", 0.2429, 0, 0.4948], ["Cu", "1b", 0.5039, 0.5, 0.8784], ["Mn", "1b", 0.8186, 0.5, 0.3945], ["P", "1a", 0.4291, 0, 0.8014], ["P", "1a", 0.8093, 0, 0.2914], ["P", "1b", 0.3192, 0.5, 0.5781], ["P", "1b", 0.9481, 0.5, 0.0798], ["O", "1a", 0.111, 0, 0.319], ["O", "1a", 0.1305, 0, 0.8279], ["O", "1a", 0.4608, 0, 0.6474], ["O", "1a", 0.7647, 0, 0.1367], ["O", "1b", 0.2749, 0.5, 0.7306], ["O", "1b", 0.6159, 0.5, 0.5535], ["O", "1b", 0.6453, 0.5, 0.0532], ["O", "1b", 1.0023, 0.5, 0.2341], ["O", "2c", 0.0893, 0.3004, 0.0137], ["O", "2c", 0.157, 0.3075, 0.507], ["O", "2c", 0.5822, 0.1988, 0.8672], ["O", "2c", 0.6717, 0.2047, 0.3557]], "relaxed_in": "r²SCAN+U (U = 3 eV on Cu and 1.7 eV on Mn)", "starting_structure": "a calculated one from the Alexandria database"}, "values": {"mean_charges_e": {"Cu": 1.4, "Mn": 1.97, "P": 3.87, "O": -1.35}, "charges_of_unlike_sites_e": {"O1": -1.36, "O2": -1.32, "O3": -1.37, "O4": -1.33, "O5": -1.35, "O6": -1.44, "O7": -1.31, "O8": -1.4, "O9": -1.33, "O10": -1.36, "O11": -1.32, "O12": -1.39}, "mean_basin_volumes_Å3": {"Cu": 10.1, "Mn": 8.5, "P": 2.8, "O": 14.9}}, "ground_state": {"method": "r²SCAN+U", "program": "our DFT code", "energy_above_hull_meV_per_atom": 123, "magnetic_order": "ferromagnetic", "kind_of_order_is_decided_in_this_method": false}, "notes_on_the_results": {"notes": ["The basins leave out 2% of the cell, where the density is under 0.001 electrons per bohr³.", "The remaining notes are on the crystal's structure and ground state.", "The magnetic order is undecided, since the lowest states are too close to rank with confidence."]}, "run_times": {"this_property": ["Our DFT code, r²SCAN+U single point with Bader charges (24 atoms, 140 k-points, spin-polarised): 1.9 min on 16 vCPUs (AMD EPYC)."]}}